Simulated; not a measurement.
{"formula": "Hf2NbB6", "space_group": "P6/mmm", "property": "optical response and colour of a metal", "method": {"name": "r²SCAN", "program": "dft", "known_error": "In our tests on 21 metals, its reflectance near 633 nm missed the measured one by 4 percentage points in the median, but by 19 to 28 in copper, TiN and AuAl₂, and in an earlier test by 38 in VN."}, "notes": ["The spectrum is that of independent particles, without local fields or spin–orbit coupling. The free electrons' damping isn't calculated, but taken as 0.1 eV. The transitions between bands are smeared by 0.1 eV, and their lifetimes, which would smooth peaks and dips, are left out.", "A reflectance is a flat surface's at normal incidence, and the colour is that of its mirror reflection in daylight. They and ε are means over polarisations. The film is free-standing and has that mean ε, and the sunlight is AM1.5G. The sphere is far smaller than the wavelength, and a value for a range is a mean over photon energy.", "The lowest plasmon is taken as the first energy at which ε₁ rises through zero with an ε₂ under 2, or under 5 if that zero is sharp. The strongest peak of energy loss can lie far higher. Over 8 eV ε₁ often grazes zero, so the plasmon can be many eV wide, and another zero could have counted. Its energy hasn't been tested against measurement."], "structure": {"cell": {"a": 5.408, "c": 3.429}, "sites": [["Hf", "2c", "1/3", "2/3", 0], ["Nb", "1a", 0, 0, 0], ["B", "6k", 0.3323, 0, 0.5]], "relaxed_in": "r²SCAN", "starting_structure": "a calculated one from the Alexandria database"}, "values": {"unscreened_plasma_energy_of_free_electrons_eV": 6.68, "polarisation_of_plasmon_and_onset": "none, as they are those of the mean ε", "lowest_plasmon_eV": 22.3, "interband_onset_eV": null, "reflectance_percent": {"450 nm": 47, "550 nm": 47, "633 nm": 46, "650 nm": 47}, "permittivity_at_633_nm": {"ε1": 0.77, "ε2": 13}, "interband_ε2": {"0.5 eV": 30, "0.75 eV": 28, "1 eV": 22, "1.25 eV": 19, "1.5 eV": 14, "2 eV": 12, "3 eV": 14, "5 eV": 10}, "colour_CIELAB": {"L*": 74, "a*": -1, "b*": -1, "C*": 1}, "sunlight_absorbed_by_an_opaque_piece_percent": 39, "daylight_through_a_10_nm_film_percent": 30, "width_of_hyperbolic_range_eV": 0.0, "absorption_of_a_small_sphere_in_water_um2_per_um3": {"400 to 700 nm": 16, "700 to 1350 nm": 6.6}, "mean_interband_ε2_from_800_to_2500_nm": 22}, "ground_state": {"method": "r²SCAN", "program": "dft", "energy_above_hull_meV_per_atom": 5, "magnetic_order": "none"}, "notes_on_the_results": {"notes": ["The free electrons' plasma energy is 6.68 eV (6.7 across c and 6.6 along c). The mean ε₁ first rises through zero at 1.92 eV, but with an ε₂ of 13 that is too damped to count as a plasmon. The lowest zero that is sharp, or has little loss, is the plasmon at 22.30 eV.", "Up to 8 eV, the mean ε₂ of the transitions between bands has a local peak of 15 at 2.4 eV. It is already over 1 at 0.3 eV, the lowest energy that is looked at, so no onset is given. A clear window, in which it stays under 1 just above the plasmon, is looked for only where the plasmon lies under 5 eV.", "At 633 nm, by axis, ε is −0.64 + 12i across c and 3.6 + 15i along c.", "The absorption of a small sphere of it in water has no strong, clear peak between 0.5 and 5 eV, but rises to 44 μm² per μm³ by 5 eV. The sphere's plasmon needs ε₁ near −3.5 and a small ε₂.", "From 5.44 eV to 6.96 eV, ε₁ is negative for one polarisation and positive for another, and that is the widest of several such stretches. But to count as hyperbolic it has to be larger in size than ε₂ in both, and no such range is 0.05 eV wide. Within that stretch it comes nearest at 6.12 eV, where ε is 1.3 + 8.7i across c and −1.4 + 8.9i along c."]}, "run_times": {"this_property": ["r²SCAN single point with independent-particle optics (9 atoms, 832 k-points, 46 empty bands): 7.9 min on 4 vCPUs (AMD EPYC)."]}}